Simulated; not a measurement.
{"material": "amorphous SiO₂/largely crystalline HfO₂ with an oxide layer of Ag", "family": "dipole layers between amorphous silica and largely crystalline hafnia", "design": {"dopant": "Ag", "codopant": null, "share": 50}, "added_cations_1e14_per_cm2": {"Ag": 7.26}, "method": "Learned potentials made this structure. NEP89 quenched the two films, and PET-MAD relaxed them, and then, with every mass set to 25 u, melted the middle of the stack at 5000 K, held it at 3200 K for 4.5 ps, cooled it to 1400 K in 9 ps and then to 100 K, and relaxed it. r²SCAN at 500 eV (PAW, Γ point, dipole correction) then relaxed it for up to 12 steps, towards 0.12 eV/Å. Atoms tagged 0 stayed where the potentials put them, and those tagged 2 moved as one body. The undoped stacks' and crystalline oxides' values were calculated beforehand in the DFT code, with the same PAW files. A threshold shift is the vacuum step of a blank, which is the same stack with a layer of HfO₂, less this stack's.", "check_against_measurements": "This method missed its check: for six elements, differences between mean shifts were 0.32 V off, where 0.25 was allowed and predicting no change gives 0.44. That supports a large change's direction, and not its size. The other quantities are unchecked. No measured shift was compared for Ag.", "limits": "There is no silicon channel, gate metal or fixed charge, and the layer was put at the interface by hand. The potentials have no explicit long-range electrostatics. PET-MAD's energies favour large dipoles more than r²SCAN's do, so it probably exaggerates differences between layers. The slab's free faces can set its gap. The melt's height is fixed by an assumed volume for each oxide, which the added thickness mostly repeats.", "note": "This is one small glass. Its step scatters from glass to glass by 0.6 to 1.2 V, depending on the layer, so only the mean of many is a prediction. A state's shares are as the DFT code divides it among the atoms, and another division would give other shares.", "zero_of_the_shifts": "The blank only adds HfO₂ to HfO₂, which should shift nothing, yet its vacuum step lies 0.26 ± 0.05 V from that of the stack with no layer, for an unknown cause. So the zero of these shifts is unsure by about that much, and those from the blank were mostly more negative than the measured ones.", "threshold_shift_of_all_cells_V": {"mean": -0.943, "standard_error": 0.082, "cells": 121, "mean_from_the_stack_with_no_layer": -0.669}, "r2SCAN": {"vacuum_step_hafnia_less_silica_eV": -0.989, "slab_gap_eV": 0.798, "highest_filled_state_shares": {"Si": 0.01, "O": 0.37, "Hf": 0.02, "Ag": 0.6}, "lowest_empty_state_shares": {"Si": 0.02, "O": 0.35, "Hf": 0.02, "Ag": 0.61}, "threshold_shift_V": -0.852, "largest_force_left_eV_per_angstrom": 0.074, "dopants": {"Ag": {"effective_coordination_number": 2.35, "oxygen_bond_angstrom": 2.237, "share_of_its_oxygens_on_Si": 0.43, "share_of_its_oxygens_on_Hf": 0.64}}, "Si_O_Si_bridges": 45, "oxygens_on_one_Si": 6, "O_O_bonds": 0}, "structure_from_the_learned_potentials": {"cell_angstrom": [10.5, 10.5, 28.0], "elements": "Si O O O O Si Si O O O Si O Si O O Si Si O Si Si O O O O O O O Si O O Si O O O O O O O Si O Si Si O O Si O Si O O O O Si O O O O Si O O O Si O O Si O O Si O O Si Si Si O O O O Hf O O Hf Hf O O O O O Hf O O O O O Hf O O O Hf O O O O O O Hf O O Hf Hf Hf O O O O O Hf O O Hf Hf Hf O O Hf O O Hf O O O O Hf Hf O O Hf O Hf O Hf Hf O Hf Hf O O O Ag Ag Ag Ag Ag O Ag O Ag Ag", "tags": "111110100100100011010101010011010011110010011010100100100001111001011011112111211211121112121122212211112122121221111112222221212122112222122222111111111111", "positions_angstrom": [[3.068, 3.57, 14.122], [7.422, 1.114, 13.0], [3.086, 9.046, 10.754], [6.955, 3.084, 16.007], [9.799, 7.414, 13.299], [1.683, 9.349, 5.731], [9.381, 6.47, 9.485], [3.358, 4.165, 8.326], [4.925, 0.256, 5.488], [10.032, 1.161, 13.604], [9.61, 0.079, 5.915], [5.833, 0.377, 7.955], [4.835, 2.653, 10.542], [0.012, 7.313, 8.607], [5.95, 8.423, 5.159], [5.747, 9.278, 8.225], [9.56, 3.934, 11.299], [4.553, 4.148, 11.148], [7.364, 8.308, 6.003], [7.522, 2.121, 9.671], [2.105, 6.207, 7.574], [2.904, 4.837, 13.034], [8.967, 1.576, 5.737], [1.903, 2.495, 13.749], [4.511, 8.769, 7.28], [5.403, 8.654, 9.685], [7.072, 8.589, 7.586], [4.584, 9.181, 5.685], [0.308, 2.944, 11.719], [0.685, 8.586, 11.398], [1.116, 0.447, 8.036], [7.256, 0.675, 10.372], [8.209, 4.13, 6.427], [3.106, 8.949, 5.008], [8.969, 9.653, 12.271], [4.101, 6.782, 11.651], [8.446, 2.974, 10.653], [5.212, 1.594, 11.681], [8.014, 2.541, 6.659], [8.266, 6.064, 8.327], [8.693, 0.196, 13.496], [0.682, 6.831, 7.202], [0.907, 7.991, 6.124], [1.566, 0.542, 11.998], [6.43, 0.493, 11.813], [1.533, 2.036, 8.021], [0.812, 1.784, 12.769], [8.243, 2.182, 8.231], [2.208, 5.206, 10.443], [2.145, 10.183, 7.042], [6.48, 2.259, 6.251], [1.647, 9.799, 10.95], [10.131, 0.107, 7.472], [10.202, 5.732, 6.546], [6.076, 2.86, 9.518], [7.892, 6.78, 5.834], [8.597, 5.654, 6.778], [3.987, 2.076, 7.061], [8.492, 9.428, 5.595], [8.911, 7.443, 10.704], [3.426, 5.227, 11.557], [3.76, 6.723, 9.218], [9.939, 5.077, 10.152], [5.31, 1.259, 6.692], [0.48, 10.253, 5.037], [3.551, 2.066, 9.726], [3.064, 2.584, 8.259], [1.207, 10.389, 9.522], [5.931, 9.531, 12.148], [2.675, 5.5, 8.894], [4.108, 7.87, 10.304], [9.692, 8.238, 11.945], [9.072, 8.038, 16.806], [5.754, 8.285, 16.149], [1.968, 9.47, 21.179], [5.905, 0.295, 17.13], [7.568, 9.377, 16.726], [7.19, 5.546, 19.326], [8.966, 9.47, 21.177], [3.866, 9.34, 16.433], [1.958, 7.022, 18.905], [3.718, 9.144, 22.991], [3.723, 5.485, 19.32], [8.944, 4.671, 12.583], [7.152, 8.025, 18.506], [1.964, 1.498, 20.977], [0.252, 4.407, 17.416], [0.325, 8.085, 18.802], [4.522, 2.533, 17.394], [5.467, 4.219, 21.177], [8.925, 5.544, 17.327], [8.968, 4.222, 21.181], [5.521, 6.842, 18.792], [3.044, 4.285, 15.573], [3.717, 1.452, 22.932], [0.216, 6.704, 22.942], [3.719, 0.083, 21.461], [0.196, 5.58, 19.322], [7.218, 6.702, 22.937], [1.968, 4.222, 21.176], [8.161, 9.93, 14.819], [8.754, 0.323, 17.276], [3.764, 0.49, 19.388], [5.574, 1.283, 18.849], [0.22, 3.892, 22.99], [5.472, 5.308, 17.353], [5.467, 7.998, 22.567], [0.216, 0.085, 21.462], [7.415, 4.193, 17.667], [7.216, 3.893, 22.992], [0.2, 0.584, 19.315], [0.216, 9.146, 22.99], [8.965, 1.499, 20.98], [2.393, 0.017, 17.184], [3.5, 4.374, 17.504], [1.92, 5.744, 17.379], [3.801, 7.963, 18.32], [8.839, 1.38, 18.854], [9.063, 7.05, 18.7], [8.966, 7.999, 22.568], [8.968, 6.75, 20.983], [3.719, 6.702, 22.939], [5.467, 2.747, 22.567], [5.465, 1.498, 20.981], [0.217, 1.452, 22.934], [1.991, 1.172, 18.675], [7.215, 9.144, 22.992], [4.442, 0.164, 15.049], [5.465, 6.746, 20.984], [0.078, 4.154, 15.544], [8.967, 2.747, 22.566], [1.966, 8.0, 22.571], [9.308, 3.125, 18.021], [6.984, 2.717, 18.91], [0.218, 5.337, 21.468], [5.468, 9.469, 21.175], [3.718, 5.336, 21.466], [7.218, 1.451, 22.938], [5.336, 1.825, 15.627], [7.218, 5.334, 21.465], [1.966, 6.75, 20.986], [1.967, 2.747, 22.563], [7.218, 0.085, 21.464], [3.717, 3.893, 22.991], [7.195, 0.209, 19.43], [1.88, 3.109, 18.065], [0.599, 8.209, 16.027], [8.237, 6.944, 14.94], [0.186, 5.761, 14.251], [3.36, 7.533, 13.628], [5.556, 6.049, 15.115], [2.653, 8.207, 15.444], [5.968, 8.596, 13.997], [4.53, 2.888, 14.142], [8.294, 3.831, 14.483], [6.999, 5.831, 12.769]]}, "structure_after_r2SCAN": {"cell_angstrom": [10.5, 10.5, 28.0], "elements": "Si O O O O Si Si O O O Si O Si O O Si Si O Si Si O O O O O O O Si O O Si O O O O O O O Si O Si Si O O Si O Si O O O O Si O O O O Si O O O Si O O Si O O Si O O Si Si Si O O O O Hf O O Hf Hf O O O O O Hf O O O O O Hf O O O Hf O O O O O O Hf O O Hf Hf Hf O O O O O Hf O O Hf Hf Hf O O Hf O O Hf O O O O Hf Hf O O Hf O Hf O Hf Hf O Hf Hf O O O Ag Ag Ag Ag Ag O Ag O Ag Ag", "tags": "111110100100100011010101010011010011110010011010100100100001111001011011112111211211121112121122212211112122121221111112222221212122112222122222111111111111", "positions_angstrom": [[3.099, 3.639, 14.074], [7.422, 1.158, 13.003], [3.106, 9.054, 10.761], [7.106, 3.319, 15.834], [9.687, 7.523, 13.236], [1.683, 9.349, 5.731], [9.378, 6.49, 9.468], [3.358, 4.165, 8.326], [4.925, 0.256, 5.488], [10.065, 1.244, 13.576], [9.61, 0.079, 5.915], [5.833, 0.377, 7.955], [4.838, 2.629, 10.536], [0.012, 7.313, 8.607], [5.95, 8.423, 5.159], [5.747, 9.278, 8.225], [9.581, 3.987, 11.266], [4.518, 4.113, 11.132], [7.364, 8.308, 6.003], [7.544, 2.145, 9.677], [2.105, 6.207, 7.574], [2.899, 4.892, 12.993], [8.967, 1.576, 5.737], [1.974, 2.52, 13.71], [4.511, 8.769, 7.28], [5.412, 8.658, 9.686], [7.072, 8.589, 7.586], [4.584, 9.181, 5.685], [0.335, 3.022, 11.721], [0.707, 8.61, 11.386], [1.116, 0.447, 8.036], [7.293, 0.692, 10.368], [8.209, 4.13, 6.427], [3.106, 8.949, 5.008], [9.017, 9.787, 12.178], [4.144, 6.777, 11.619], [8.48, 2.99, 10.657], [5.216, 1.545, 11.658], [8.014, 2.541, 6.659], [8.266, 6.064, 8.327], [8.745, 0.273, 13.459], [0.682, 6.831, 7.202], [0.907, 7.991, 6.124], [1.581, 0.581, 11.977], [6.473, 0.498, 11.797], [1.533, 2.036, 8.021], [0.85, 1.845, 12.746], [8.243, 2.182, 8.231], [2.201, 5.234, 10.437], [2.145, 10.183, 7.042], [6.48, 2.259, 6.251], [1.673, 9.826, 10.946], [10.131, 0.107, 7.472], [10.202, 5.732, 6.546], [6.091, 2.87, 9.536], [7.892, 6.78, 5.834], [8.597, 5.654, 6.778], [3.987, 2.076, 7.061], [8.492, 9.428, 5.595], [8.897, 7.5, 10.666], [3.44, 5.237, 11.523], [3.766, 6.726, 9.202], [9.964, 5.106, 10.108], [5.31, 1.259, 6.692], [0.48, 10.253, 5.037], [3.563, 2.04, 9.71], [3.064, 2.584, 8.259], [1.216, 10.384, 9.516], [6.058, 9.493, 12.114], [2.675, 5.5, 8.894], [4.115, 7.87, 10.291], [9.69, 8.344, 11.881], [9.338, 8.402, 16.799], [5.994, 8.408, 16.135], [2.199, 9.724, 20.992], [6.001, 0.468, 16.996], [7.761, 9.644, 16.778], [7.41, 5.765, 19.128], [9.197, 9.724, 20.99], [4.086, 9.57, 16.338], [2.211, 7.267, 18.74], [3.949, 9.398, 22.804], [3.968, 5.74, 19.136], [8.941, 4.828, 12.47], [7.393, 8.265, 18.441], [2.194, 1.751, 20.79], [0.494, 4.66, 17.206], [0.603, 8.352, 18.712], [4.739, 2.749, 17.222], [5.698, 4.472, 20.99], [9.164, 5.84, 17.125], [9.199, 4.476, 20.993], [5.751, 7.086, 18.587], [3.118, 4.399, 15.488], [3.948, 1.705, 22.744], [0.447, 6.957, 22.755], [3.95, 0.337, 21.274], [0.414, 5.843, 19.133], [7.448, 6.956, 22.75], [2.199, 4.476, 20.988], [8.243, 9.972, 14.762], [8.869, 0.742, 17.002], [3.982, 0.735, 19.213], [5.784, 1.541, 18.69], [0.451, 4.146, 22.803], [5.693, 5.54, 17.151], [5.698, 8.251, 22.38], [0.447, 0.339, 21.274], [7.661, 4.456, 17.509], [7.447, 4.146, 22.805], [0.416, 0.839, 19.094], [0.447, 9.399, 22.803], [9.196, 1.752, 20.793], [2.664, 0.326, 16.974], [3.721, 4.591, 17.356], [2.162, 5.988, 17.213], [4.033, 8.237, 18.178], [9.069, 1.668, 18.658], [9.355, 7.302, 18.596], [9.197, 8.252, 22.381], [9.199, 7.003, 20.796], [3.949, 6.956, 22.752], [5.697, 3.0, 22.38], [5.696, 1.751, 20.794], [0.448, 1.706, 22.746], [2.217, 1.43, 18.504], [7.446, 9.397, 22.804], [4.773, 0.246, 14.827], [5.696, 6.999, 20.796], [0.277, 4.295, 15.373], [9.198, 3.0, 22.379], [2.197, 8.253, 22.384], [9.528, 3.44, 17.888], [7.21, 2.959, 18.713], [0.448, 5.591, 21.281], [5.699, 9.722, 20.988], [3.949, 5.589, 21.279], [7.449, 1.705, 22.751], [5.55, 1.972, 15.46], [7.448, 5.588, 21.278], [2.197, 7.003, 20.799], [2.198, 3.001, 22.376], [7.449, 0.339, 21.277], [3.948, 4.147, 22.804], [7.433, 0.444, 19.204], [2.1, 3.366, 17.95], [0.793, 8.466, 15.889], [8.405, 7.052, 15.129], [0.255, 5.92, 14.108], [3.512, 7.542, 13.626], [5.756, 6.142, 14.918], [2.861, 8.43, 15.362], [6.074, 8.807, 14.044], [4.58, 2.988, 14.065], [8.14, 4.119, 14.236], [7.346, 6.542, 12.62]]}, "run_times": ["melt and quench of 2 cells with the learned potential PET-MAD, 64 runs (156 atoms): 2,082 to 5,046 s each on 4 vCPUs (AMD EPYC, Intel Xeon).", "r²SCAN relaxation, 124 runs (156 atoms): 103 to 966 s each on 16 vCPUs (AMD EPYC, Intel Xeon).", "HSE06 single point, 4 runs (156 atoms): 426 to 676 s each on 16 vCPUs (AMD EPYC, Intel Xeon)."]}